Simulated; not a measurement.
{"formula": "Zn2SeS", "space_group": "R3m", "property": "point defect", "of": {"defect": "S on Zn's site", "site": ["Zn", "3a", 0, 0, 0]}, "method": {"name": "r²SCAN supercell at one k-point, searched from several starting structures in PBEsol, corrected for its size, and set against HSE06's band edges", "program": "VASP 6.6.1, with our DFT code for the band edges and the permittivity, and pydefect 0.10.1 for the correction", "known_error": "This sort of defect wasn't checked systematically, but donors' levels deeper than 0.1 eV were 0.4 eV from measured ones on average, and anion vacancies' 0.6 eV; formation energies were 0.5 eV off for Schottky and Frenkel pairs, nearly all in halides, and a like calculation of neutral oxygen vacancies was 0.8 eV off."}, "notes": ["The remaining notes are on the crystal's structure and ground state.", "The gap in r²SCAN is typically 20 to 30% too narrow, by our tests."], "caution": "Some of these results are doubtful; see the notes after them.", "structure": {"cell": {"a": 3.908, "c": 19.163}, "sites": [["Zn", "3a", 0, 0, 0], ["Zn", "3a", 0, 0, 0.4926], ["Se", "3a", 0, 0, 0.6207], ["S", "3a", 0, 0, 0.1216]], "relaxed_in": "r²SCAN", "starting_structure": "a calculated one from the Materials Project"}, "values": {"host_band_gap_eV": 2.61, "stable_charges": [2, 1, 0, -2], "further_charges_may_be_stable": true, "transition_levels": [{"charges": "+2/+1", "above_valence_band_eV": 0.13, "below_conduction_band_eV": 2.48}, {"charges": "+1/0", "above_valence_band_eV": 0.54, "below_conduction_band_eV": 2.08}, {"charges": "0/-2", "above_valence_band_eV": 1.58, "below_conduction_band_eV": 1.03}], "formation_energy_with_fermi_level_at_valence_band_top_eV": {"+2": 1.93, "+1": 2.06, "0": 2.6, "-1": 4.2, "-2": 5.77}, "formation_energy_with_fermi_level_in_mid_gap_eV": 2.6, "growth_for_these_energies": {"favours_the_defect": "most", "chemical_potentials_from_elements_at_0_K_eV": {"S": -0.26, "Zn": -1.7}, "in_equilibrium_with": ["the phases into which the crystal would decompose, in its place", "elemental Se", "solid ZnS from the Materials Project"]}, "opposite_growth": {"chemical_potentials_from_elements_at_0_K_eV": {"S": -1.96, "Zn": 0.0}, "in_equilibrium_with": ["the phases into which the crystal would decompose, in its place", "elemental Zn", "solid ZnSe from the Materials Project"], "adds_to_formation_energy_eV": 3.4}, "unpaired_electrons": {"+2": 0, "+1": 1, "0": 0, "-2": 0}, "capture_of_a_carrier": {"charge_before": -2, "captures": "hole", "zero_phonon_line_eV": 1.57, "relaxation_energy_eV": 0.64, "mean_phonon_energy_meV": 13, "huang_rhys_factor": 48.1, "classical_barrier_to_nonradiative_capture_eV": 0.34, "emission_peak_if_radiative_eV": 0.93, "emission_width_at_300_K_eV": 0.43}}, "ground_state": {"method": "r²SCAN", "program": "our DFT code", "energy_above_hull_meV_per_atom": 13, "magnetic_order": "none"}, "notes_on_the_results": {"notes": ["Charges from +4 to −2 were calculated, in a supercell of 48 atoms whose images lie 10.3 Å apart. There, at one mean-value k-point, away from Γ, VASP relaxed 26 defect structures with PBEsol, and then, with r²SCAN, the best at each charge that the defect held. A relaxation stops, often at its first step in the second functional, once it is predicted to gain under 4 meV more in the first or 8 meV in the second, and that gain is counted. One that runs out of steps may have up to 50 meV left. The size correction (after Kumagai and Oba) uses a static permittivity of 9.0 to 9.1 by axis. Of two sites it is on the one that is lowest at a charge of +4, by 0.79 eV in PBEsol. Its other charges were started only there, and on another site its levels may differ.", "Aligned by the mean electrostatic potential, HSE06's valence-band top lies 0.36 eV below r²SCAN's, and its conduction-band bottom 0.22 eV above r²SCAN's, whose gap is 2.03 eV with the supercell's settings. Unless it is said below, a deep level stays put while those edges move, so its depth changes by that edge's shift.", "The level (0/−2) takes more than one electron at once, but there the charge −1 lies 0.01 eV higher, so near that a negative U isn't shown.", "At a charge of +2, it has 3 Se at 2.37 Å and 1 S at 2.78 Å, where Zn had 1 S at 2.33 Å and 3 Se at 2.42 Å. At a charge of +1, with one unpaired electron and 63% of the atoms' spin on two S and one Se, it has 3 Se at 2.39 to 2.46 Å, where Zn had 1 S at 2.33 Å and 3 Se at 2.42 Å (of which 1 S is now 3.01 Å away), and lies 0.5 Å off the site. At a charge of 0, it has 3 Se at 2.40 to 2.51 Å, where Zn had 1 S at 2.33 Å and 3 Se at 2.42 Å (of which 1 S is now 3.31 Å away), and lies 0.9 Å off the site. At a charge of −2, it has 1 S at 2.11 Å and 2 Zn at 2.35 Å, where Zn had 1 S at 2.33 Å and 3 Se at 2.42 Å (of which 3 Se are now 3.11 to 3.58 Å away), and lies 1.9 Å off the site, and one S atom has moved 1.3 Å away from the defect's site.", "These energies put the crystal 13 meV per atom above its competing phases of other formulas, which is within the functional's error, so it is taken as level with them, which narrows the chemical potentials' range or fixes them.", "At a charge of −2 the defect can capture a hole from the valence-band top, which frees 1.57 eV. The atoms then move, by 8.2 amu^½ Å in mass-weighted distance, and give 0.64 eV to phonons, so the emission peaks at 0.93 eV. Of that relaxation, 0.12 eV is the correction for the cell's size, mostly for the ions' polarisation beyond it. The motion and its forces are only those within the cell. By the forces that set off that motion, the phonons' mean energy is 13 meV, and so the Huang–Rhys factor is 48. That makes the band 0.22 eV wide at half its height in the cold, and 0.43 eV at 300 K. The two states' parabolas cross 0.34 eV up, which is the classical barrier to capture without light. Any error in HSE06's gap passes into these energies. This capture is at the level (−1/−2), 1.57 eV above the valence-band top and 1.04 eV below the conduction-band bottom. That isn't among the levels above, since the state at a charge of −1 misses being stable by 0.01 eV where it comes nearest. In that state, with one unpaired electron and 43% of the atoms' spin on one S, it has 1 S at 2.07 Å and 1 Zn at 2.38 Å, where Zn had 1 S at 2.33 Å and 3 Se at 2.42 Å (of which 3 Se are now 2.93 to 3.40 Å away), and lies 1.5 Å off the site, and one S atom has moved 0.9 Å away from the defect's site. Stiff modes rule the phonons' mean energy, so the Huang–Rhys factor is a lower bound. In our tests in GaN, this method's emission peaks were 0.15 to 0.9 eV too low.", "That near the valence-band top, and at so high a charge, (+2/+1) may not lie in the gap at all, given the error of the correction for the cell's size.", "The level (+2/+1) lies inside r²SCAN's own valence band, and would leave the gap if it moved with that edge to HSE06's. Only the nearest neighbours are listed, so longer bonds may be left out. HSE06 often makes so wide a gap too narrow, by a few tenths of an eV or, in the widest, by over 2 eV, so levels may lie further from one edge or both than is given, and one just inside the true gap may be missed. The edges' error also passes into the formation energies of charged states, and of those with a shallow or localised carrier.", "Another form of this crystal is 3 meV per atom lower, so this one may be unstable to a distortion that this supercell can't hold."]}, "run_times": {"this_property": ["Our DFT code, r²SCAN single point (4 atoms, 108 k-points): 5 s on 4 vCPUs (AMD EPYC).", "Our DFT code, HSE06 single point (4 atoms, 108 k-points): 12 s on 16 vCPUs (AMD EPYC).", "Our DFT code, r²SCAN single point with band energies (4 atoms, 256 k-points, bands at 4 k-points): 6 s on 4 vCPUs (AMD EPYC).", "Our DFT code, r²SCAN DFPT Γ-point phonons, permittivity and Born charges with their ground state (4 atoms, 196 k-points, further k-points of its own for the field's response): 41 s on 4 vCPUs (AMD EPYC).", "pydefect, finite-size charge corrections, 26 runs: 2 to 4 s each on 4 vCPUs (AMD EPYC), summing to 66 s.", "Its runs, timed or not, include those on the perfect crystal, and any on an element, but not those behind its hull of competing phases."]}}